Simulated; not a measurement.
{"formula": "RbAcPtO3", "space_group": "C2/m", "property": "effective masses", "method": {"name": "r²SCAN without spin–orbit coupling or phonons, as the bare bands' conductivity masses, averaged over each edge's carriers at 300 K", "program": "The DFT code and BoltzTraP2 26.3.1"}, "notes": ["A carrier's mass is the harmonic mean over directions.", "The distance to the next band is the least at one k-point, among the states within 0.1 eV of the edge.", "Spin–orbit coupling on its heavy atoms can change the masses markedly.", "Values are capped at 50 mₑ. A heavier mass is only rough, and the interpolation's noise can make it far too light.", "Coordinates of k are in the reciprocal axes of the conventional cell."], "caution": "Some of these results are doubtful; see the notes after them.", "structure": {"cell": {"a": 13.886, "b": 4.037, "c": 8.025, "beta": 106.34}, "sites": [["Rb", "4i", 0.1371, 0, 0.0619], ["Pt", "4i", 0.4925, 0, 0.7197], ["Ac", "4i", 0.1508, 0, 0.5856], ["O", "4i", 0.0073, 0, 0.3124], ["O", "4i", 0.3365, 0, 0.6328], ["O", "4i", 0.3529, 0, 0.217]], "relaxed_in": "r²SCAN", "starting_structure": "a calculated one from the Alexandria database"}, "values": {"electron_mass_mₑ": 0.4, "electron_masses_by_direction_mₑ": {"along b": 0.14, "along a": 2.6, "normal to the ab plane": "over 50"}, "electron_density_of_states_mass_mₑ": 1.9, "effective_density_of_conduction_states_at_300_K_per_cm3": 6.7e+19, "conduction_bottom_at": "zone-boundary point k = (1, 0, 0)", "distance_to_the_next_conduction_band_eV": 0.11, "hole_mass_mₑ": 2.7, "hole_masses_by_direction_mₑ": {"along b": 0.95, "along c": 15, "normal to the bc plane": "over 50"}, "hole_density_of_states_mass_mₑ": 6.7, "effective_density_of_valence_states_at_300_K_per_cm3": 4.4e+20, "valence_top_at": "zone-boundary point k = (0.5, 0.5, 0)", "distance_to_the_next_valence_band_eV": 0.35}, "ground_state": {"method": "r²SCAN", "program": "dft", "energy_above_hull_meV_per_atom": 26, "magnetic_order": "none"}, "notes_on_the_results": {"notes": ["Electrons, whose edge lies at the zone-boundary point k = (1, 0, 0): 0.14 mₑ along b, 2.61 along a and 190 normal to the ab plane, with a harmonic mean of 0.40. Their density-of-states mass, with all bands and valleys, is 1.92 mₑ. At the edge's own wavevector, the next band lies 0.20 eV higher. Among the states within 0.1 eV of the edge, that vertical distance falls to about 0.11 eV.", "Holes, whose edge lies at the zone-boundary point k = (0.5, 0.5, 0): 0.95 mₑ along b, 15.2 along c and 160 normal to the bc plane, with a harmonic mean of 2.66. Their density-of-states mass, with all bands and valleys, is 6.75 mₑ. At the edge's own wavevector, the next band lies 0.39 eV lower. Among the states within 0.1 eV of the edge, that vertical distance falls to about 0.35 eV.", "HSE06 puts the valence top near k = (0.08, 0.49, 0), so the holes' masses may differ from these.", "The gap of these bands, 0.73 eV, is well under HSE06's with spin–orbit coupling, 2.13, so a light band's mass is probably too light.", "The remaining notes are on the crystal's structure and ground state.", "In our tests on compounds of Rh, Ir, Pd, Pt or Au with oxygen or a halogen, so narrow a gap in r²SCAN was typically 45 to 65% narrower than HSE06's, which may itself be too wide."], "on_the_method": {"known_error": "These bands' gap is far from HSE06's, which our tests don't cover, and a light band's mass can then be off by a factor of two or more."}}, "run_times": {"this_property": ["r²SCAN single point with band energies, 5 runs (12 atoms, 120 k-points): from 16 s (bands at 69 k-points) to 35 s (bands at 320 k-points) on 16 vCPUs, summing to 2.5 min.", "r²SCAN single point with band energies (12 atoms, 120 k-points, bands at 1 k-point): 33 s on 4 vCPUs (Intel Xeon).", "BoltzTraP2, band interpolation and Boltzmann transport (12 atoms, 5 bands, 572 irreducible k-points): 7 s on 4 vCPUs (AMD EPYC).", "Together these used 43 vCPU-minutes."]}}